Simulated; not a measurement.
{"material": "amorphous SiO₂/largely crystalline HfO₂ with an oxide layer of 50% Gd and 50% Sm, at 3.6×10¹⁴ cations/cm²", "family": "thinner and thicker dipole layers between amorphous silica and largely crystalline hafnia", "design": {"dopant": "Sm", "codopant": "Gd", "share": 50, "cations": 4}, "added_cations_1e14_per_cm2": {"Gd": 1.81, "Sm": 1.81}, "method": "Learned potentials made this structure. NEP89 quenched the two films, and PET-MAD relaxed them, and then, with every mass set to 25 u, melted the middle of the stack at 5000 K, held it at 3200 K for 4.5 ps, cooled it to 1400 K in 9 ps and then to 100 K, and relaxed it. r²SCAN in VASP at 420 eV (PAW, Γ point, dipole correction) then relaxed it for up to 12 steps, towards 0.12 eV/Å. Atoms tagged 0 stayed where the potentials put them, and those tagged 2 moved as one body. A threshold shift is the vacuum step of a blank, which is the same stack with a layer of HfO₂, less this stack's. The learned potential is poor for open 4f shells, so it melted Y in place of Gd, and only the DFT relaxation tells the two apart. There Gd is trivalent, with its 4f electrons held in the core, so their levels are left out of the gap. The learned potential is poor for open 4f shells, so it melted Y in place of Sm, and only the DFT relaxation tells the two apart. There Sm is trivalent, with its 4f electrons held in the core, so their levels are left out of the gap. Our DFT code has no PAW file of Eu, Gd or Yb with 4f in the core, so VASP calculated these cells. The undoped ones are our DFT code's. The blank's layer has as many cations as this one. What HSE06 adds to the blank is taken from a blank with eight. No cell was tested for whether bonds still join the silica to the hafnia.", "check_against_measurements": "At this dose the method failed its check. With La, Al and Y, mean shifts from the blank were 0.165 V off, where predicting no shift gives 0.166, though the three came out in the measured order. From the stack with no layer, which wasn't the check's zero, they were 0.05 V off. The measured values were interpolated or scaled from other doses, and the other elements and quantities are unchecked at this one. Measured with Gd alone, in other stacks: about −0.35 V from a cap of unknown dose, though +0.11 V without the gate's silicon overlayer (Caraveo-Frescas et al., Applied Physics Letters, 2012). No measured shift was compared for Sm.", "limits": "There is no silicon channel, gate metal or fixed charge, and the layer was put at the interface by hand. The potentials have no explicit long-range electrostatics. PET-MAD's energies favour large dipoles more than r²SCAN's do, so it probably exaggerates differences between layers. The slab's free faces can set its gap. The melt's height is fixed by an assumed volume for each oxide, which the added thickness mostly repeats.", "note": "This is one small glass. Its step scatters from glass to glass by 0.6 to 1.2 V, depending on the layer, so only the mean of many is a prediction. A state's shares are of its weight inside VASP's PAW spheres, and another division would give other shares.", "caution": "Some of these results are doubtful; see the notes after them.", "zero_of_the_shifts": "The blank only adds HfO₂ to HfO₂, which should shift nothing, yet its vacuum step lies 0.21 ± 0.05 V from that of the stack with no layer, for an unknown cause. So the zero of these shifts is unsure by about that much, and those from the blank were mostly more negative than the measured ones.", "threshold_shift_of_all_cells_V": {"mean": -0.301, "standard_error": 0.076, "cells": 128, "mean_from_the_stack_with_no_layer": -0.088}, "r2SCAN": {"vacuum_step_hafnia_less_silica_eV": -1.118, "slab_gap_eV": 4.181, "highest_filled_state_shares": {"O": 0.9, "Si": 0.0, "Hf": 0.07, "Gd": 0.02, "Sm": 0.01}, "lowest_empty_state_shares": {"O": 0.15, "Si": 0.0, "Hf": 0.85, "Gd": 0.0, "Sm": 0.0}, "threshold_shift_V": -0.747, "largest_force_left_eV_per_angstrom": 0.064, "dopants": {"Gd": {"effective_coordination_number": 4.68, "oxygen_bond_angstrom": 2.249, "share_of_its_oxygens_on_Si": 0.56, "share_of_its_oxygens_on_Hf": 0.44}, "Sm": {"effective_coordination_number": 4.48, "oxygen_bond_angstrom": 2.27, "share_of_its_oxygens_on_Si": 0.44, "share_of_its_oxygens_on_Hf": 0.56}}, "Si_O_Si_bridges": 44, "oxygens_on_one_Si": 8, "O_O_bonds": 0}, "structure_from_the_learned_potentials": {"cell_angstrom": [10.5, 10.5, 28.0], "elements": "O Si O O Si Si O O O O O Si O Si O Si O O Si O O O O Si Si O Si O Si O Si O O O Si Si O O Si O O O Si O Si O Si Si Si O O O Si Si O O O Si O O O O O O O Si O O O O O O O O O Hf Hf O O O O O O O O Hf O O O O O O O Hf O O O O O O Hf Hf O O O O Hf O Hf Hf O O O Hf Hf O O O O Hf O O O Hf O Hf O O O Hf Hf Hf O Hf O Hf O Hf Hf Hf Hf O O Hf Gd Sm Gd O O O O Sm O O", "tags": "1000001100100110001011011011110010101011100100010011000011100010000010102122111222221221122212122111122111111221111212211121222222222211112211111111111111", "positions_angstrom": [[8.369, 9.502, 9.699], [5.124, 1.172, 6.296], [5.323, 3.706, 8.634], [8.865, 1.651, 5.999], [7.66, 2.62, 6.518], [10.136, 1.412, 6.97], [8.602, 1.362, 13.112], [3.927, 0.327, 10.52], [8.237, 4.099, 6.266], [4.528, 6.225, 8.64], [0.004, 8.621, 12.249], [8.641, 9.618, 8.126], [7.549, 8.554, 5.275], [1.165, 9.758, 12.009], [3.066, 3.021, 12.362], [0.167, 6.698, 8.66], [8.772, 8.165, 7.424], [3.753, 8.69, 9.102], [2.919, 10.02, 9.522], [9.89, 0.076, 7.848], [9.855, 4.301, 10.232], [5.085, 0.763, 12.968], [0.75, 8.021, 7.864], [9.634, 7.443, 11.602], [4.114, 6.858, 15.608], [2.434, 0.303, 8.16], [7.238, 8.795, 10.609], [8.07, 7.914, 11.672], [2.397, 3.693, 11.097], [3.374, 4.394, 10.043], [5.025, 7.752, 8.685], [9.002, 6.321, 5.456], [6.021, 1.782, 10.401], [10.246, 2.674, 7.998], [9.784, 1.734, 12.114], [6.013, 2.256, 8.831], [0.514, 0.724, 12.327], [3.163, 4.462, 7.237], [10.378, 2.863, 9.623], [1.442, 4.9, 11.719], [6.413, 9.915, 11.445], [3.552, 1.296, 5.916], [1.809, 5.321, 6.935], [2.339, 9.511, 13.036], [9.44, 5.14, 6.484], [1.423, 5.681, 8.488], [2.34, 0.419, 6.55], [10.35, 4.67, 11.756], [8.935, 7.883, 5.816], [7.305, 10.165, 7.402], [1.62, 9.685, 10.432], [10.05, 3.319, 12.678], [4.047, 4.688, 8.629], [1.264, 8.144, 6.315], [5.156, 1.198, 7.934], [0.493, 4.634, 6.214], [6.22, 7.9, 9.76], [5.27, 0.651, 11.347], [9.494, 1.799, 10.506], [9.471, 5.82, 7.962], [0.996, 1.225, 6.145], [10.416, 8.448, 5.412], [9.642, 5.992, 12.343], [2.024, 6.709, 6.068], [6.22, 2.295, 5.806], [6.49, 9.203, 6.354], [7.465, 2.416, 8.122], [5.609, 8.139, 7.209], [10.194, 7.176, 10.105], [2.268, 9.375, 6.028], [1.413, 2.73, 10.16], [5.518, 10.246, 5.619], [4.438, 5.044, 22.675], [2.992, 8.509, 18.87], [6.923, 10.293, 20.908], [8.398, 3.293, 22.294], [9.318, 6.804, 18.533], [5.546, 8.478, 18.974], [8.246, 1.289, 18.549], [1.673, 3.29, 20.909], [4.441, 8.542, 22.672], [6.92, 3.294, 20.912], [9.645, 3.302, 20.707], [4.441, 1.543, 22.672], [2.829, 6.918, 16.743], [5.808, 5.044, 21.202], [4.398, 10.295, 20.715], [7.893, 6.77, 17.079], [5.445, 3.323, 17.102], [1.673, 6.79, 20.911], [1.998, 1.538, 22.722], [9.693, 1.545, 22.661], [8.024, 3.237, 17.156], [0.56, 5.04, 21.194], [0.362, 10.266, 17.061], [7.252, 8.544, 22.723], [1.998, 5.038, 22.724], [0.314, 1.575, 19.082], [5.339, 6.746, 16.815], [5.484, 1.547, 19.084], [1.669, 1.542, 17.028], [0.563, 8.539, 21.192], [4.394, 6.795, 20.716], [5.519, 5.124, 19.016], [8.316, 8.812, 18.341], [2.33, 1.584, 15.143], [6.654, 1.669, 17.324], [2.972, 5.172, 18.703], [6.772, 8.466, 17.028], [0.563, 1.539, 21.191], [7.254, 1.542, 22.722], [5.656, 10.342, 17.095], [4.016, 5.488, 14.836], [9.603, 10.344, 18.65], [4.064, 3.379, 18.567], [1.998, 8.541, 22.722], [3.044, 1.503, 18.559], [6.922, 6.793, 20.912], [1.676, 10.291, 20.906], [1.443, 5.101, 17.114], [8.3, 5.029, 18.745], [0.061, 2.95, 16.868], [9.691, 5.046, 22.668], [9.472, 3.24, 18.585], [9.693, 8.542, 22.663], [8.399, 6.791, 22.296], [4.393, 3.298, 20.717], [9.646, 6.794, 20.707], [7.251, 5.043, 22.725], [3.144, 3.289, 22.301], [8.399, 10.292, 22.292], [5.81, 1.542, 21.201], [9.649, 10.294, 20.707], [3.145, 10.289, 22.298], [0.296, 8.57, 19.103], [6.912, 4.978, 17.105], [2.891, 10.068, 16.836], [4.198, 6.767, 18.656], [3.145, 6.789, 22.301], [5.811, 8.544, 21.2], [4.215, 10.268, 18.553], [0.278, 4.923, 18.889], [0.296, 6.92, 17.156], [1.559, 8.568, 17.47], [3.515, 10.309, 14.517], [8.781, 3.136, 15.033], [2.773, 3.734, 14.436], [4.316, 8.298, 14.966], [7.372, 9.034, 15.308], [2.692, 3.432, 16.972], [7.493, 4.723, 15.235], [7.114, 0.015, 13.861], [7.237, 1.509, 15.398], [1.105, 4.794, 15.221]]}, "structure_after_r2SCAN": {"cell_angstrom": [10.5, 10.5, 28.0], "elements": "O Si O O Si Si O O O O O Si O Si O Si O O Si O O O O Si Si O Si O Si O Si O O O Si Si O O Si O O O Si O Si O Si Si Si O O O Si Si O O O Si O O O O O O O Si O O O O O O O O O Hf Hf O O O O O O O O Hf O O O O O O O Hf O O O O O O Hf Hf O O O O Hf O Hf Hf O O O Hf Hf O O O O Hf O O O Hf O Hf O O O Hf Hf Hf O Hf O Hf O Hf Hf Hf Hf O O Hf Gd Sm Gd O O O O Sm O O", "tags": "1000001100100110001011011011110010101011100100010011000011100010000010102122111222221221122212122111122111111221111212211121222222222211112211111111111111", "positions_angstrom": [[8.379, 9.473, 9.699], [5.124, 1.172, 6.296], [5.323, 3.706, 8.634], [8.865, 1.651, 5.999], [7.66, 2.62, 6.518], [10.136, 1.412, 6.97], [8.569, 1.262, 12.978], [3.903, 0.355, 10.47], [8.237, 4.099, 6.266], [4.528, 6.225, 8.64], [-0.038, 8.625, 12.229], [8.641, 9.618, 8.126], [7.549, 8.554, 5.275], [1.155, 9.725, 11.972], [3.216, 2.812, 12.214], [0.167, 6.698, 8.66], [8.772, 8.165, 7.424], [3.753, 8.69, 9.102], [2.906, 10.01, 9.509], [9.89, 0.076, 7.848], [9.972, 4.306, 10.224], [5.073, 0.739, 12.903], [0.75, 8.021, 7.864], [9.627, 7.417, 11.599], [4.044, 6.88, 15.375], [2.434, 0.303, 8.16], [7.232, 8.754, 10.581], [8.053, 7.881, 11.672], [2.462, 3.551, 11.048], [3.335, 4.402, 10.018], [5.025, 7.752, 8.685], [9.002, 6.321, 5.456], [6.032, 1.782, 10.389], [10.246, 2.674, 7.998], [9.767, 1.672, 12.034], [6.013, 2.256, 8.831], [0.53, 0.708, 12.249], [3.163, 4.462, 7.237], [10.415, 2.848, 9.601], [1.526, 4.686, 11.856], [6.354, 9.877, 11.339], [3.552, 1.296, 5.916], [1.809, 5.321, 6.935], [2.325, 9.437, 12.99], [9.44, 5.14, 6.484], [1.423, 5.681, 8.488], [2.34, 0.419, 6.55], [10.415, 4.617, 11.773], [8.935, 7.883, 5.816], [7.305, 10.165, 7.402], [1.609, 9.638, 10.401], [9.998, 3.253, 12.611], [4.047, 4.688, 8.629], [1.264, 8.144, 6.315], [5.156, 1.198, 7.934], [0.493, 4.634, 6.214], [6.244, 7.838, 9.732], [5.246, 0.654, 11.299], [9.49, 1.79, 10.433], [9.471, 5.82, 7.962], [0.996, 1.225, 6.145], [10.416, 8.448, 5.412], [9.729, 5.964, 12.332], [2.024, 6.709, 6.068], [6.22, 2.295, 5.806], [6.49, 9.203, 6.354], [7.465, 2.416, 8.122], [5.609, 8.139, 7.209], [10.184, 7.165, 10.101], [2.268, 9.375, 6.028], [1.451, 2.649, 10.101], [5.518, 10.246, 5.619], [4.264, 5.01, 22.392], [2.833, 8.474, 18.606], [6.748, 10.259, 20.624], [8.223, 3.26, 22.011], [9.174, 6.767, 18.291], [5.376, 8.467, 18.725], [8.093, 1.202, 18.215], [1.498, 3.256, 20.625], [4.266, 8.508, 22.388], [6.746, 3.261, 20.628], [9.471, 3.268, 20.424], [4.266, 1.509, 22.389], [2.707, 6.97, 16.435], [5.634, 5.01, 20.919], [4.224, 10.262, 20.432], [7.729, 6.738, 16.883], [5.266, 3.29, 16.832], [1.499, 6.756, 20.628], [1.824, 1.504, 22.439], [9.518, 1.512, 22.377], [7.822, 3.216, 16.961], [0.385, 5.007, 20.91], [0.214, 10.232, 16.803], [7.078, 8.511, 22.44], [1.823, 5.004, 22.44], [0.141, 1.522, 18.808], [5.2, 6.688, 16.63], [5.324, 1.521, 18.812], [1.498, 1.519, 16.811], [0.388, 8.506, 20.908], [4.22, 6.762, 20.433], [5.342, 5.078, 18.764], [8.156, 8.714, 18.261], [2.17, 1.572, 14.953], [6.485, 1.642, 17.058], [2.806, 5.179, 18.399], [6.648, 8.421, 16.92], [0.389, 1.506, 20.907], [7.079, 1.509, 22.438], [5.474, 10.314, 16.83], [3.914, 5.53, 14.569], [9.439, 10.284, 18.378], [3.908, 3.365, 18.297], [1.824, 8.508, 22.439], [2.892, 1.495, 18.305], [6.748, 6.759, 20.629], [1.501, 10.257, 20.622], [1.264, 5.061, 16.866], [8.163, 4.997, 18.511], [-0.087, 2.959, 16.639], [9.517, 5.012, 22.384], [9.304, 3.205, 18.334], [9.519, 8.508, 22.38], [8.224, 6.758, 22.012], [4.219, 3.265, 20.434], [9.471, 6.76, 20.423], [7.077, 5.009, 22.442], [2.969, 3.255, 22.018], [8.225, 10.258, 22.009], [5.636, 1.509, 20.917], [9.474, 10.26, 20.423], [2.971, 10.256, 22.015], [0.159, 8.542, 18.828], [6.738, 4.958, 16.913], [2.734, 10.061, 16.634], [4.015, 6.753, 18.398], [2.97, 6.756, 22.018], [5.637, 8.51, 20.917], [4.049, 10.254, 18.297], [0.126, 4.871, 18.638], [0.164, 6.878, 16.92], [1.404, 8.54, 17.207], [3.527, 10.364, 14.421], [8.645, 3.154, 14.794], [2.691, 3.73, 14.221], [4.435, 8.32, 14.796], [7.59, 9.116, 15.432], [2.53, 3.414, 16.735], [7.292, 4.757, 15.047], [7.112, -0.18, 13.754], [7.038, 1.514, 15.15], [0.959, 4.774, 14.97]]}, "notes_on_the_results": {"known_limit": "Where our DFT code holds a lanthanide's 4f shell in the core, it uses pslibrary's PAW files with an added f projector. That projector was set by agreement with VASP, so a repeat in VASP isn't wholly independent. "}, "run_times": ["melt and quench of 2 cells with the learned potential PET-MAD, 64 runs (154 atoms): 2,703 to 4,880 s each on 4 vCPUs (AMD EPYC).", "r²SCAN relaxation in VASP, 128 runs (154 atoms): 825 to 3,685 s each on 16 vCPUs (AMD EPYC, Intel Xeon).", "HSE06 single point in VASP, 4 runs (154 atoms): 1,452 to 1,565 s each on 16 vCPUs (AMD EPYC)."]}